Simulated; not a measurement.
{"formula": "AgScP2O7", "space_group": "C2", "property": "spin–orbit splittings at the band edges", "method": {"name": "r²SCAN with spin–orbit coupling", "program": "dft", "known_error": "In our tests on 11 semiconductors with no atom heavier than tellurium, r²SCAN's split-off energies were typically 5% under the measured ones (in Carrier and Wei, arXiv:cond-mat/0403409), while its gaps are usually too narrow, and its spin splittings have had only one test against measurement (Sakano et al., arXiv:1205.3005)."}, "notes": ["The bands, and so the gap, were made self-consistent with spin–orbit coupling, with no atom moved.", "Coordinates of k are in the reciprocal axes of the conventional cell.", "The remaining notes are on the crystal's structure and ground state.", "r²SCAN puts Cu's and Ag's filled d levels too high, so such a compound's gap is typically 0.8 to 1.5 eV too narrow, and can close."], "values": {"r²SCAN_gap_without_the_coupling_eV": 3.59, "r²SCAN_gap_with_the_coupling_eV": 3.56, "valence_top_at": "zone-boundary point k = (0, 1, 0)", "conduction_bottom_at": "Γ", "valence_spin_splitting_meV": 0, "valence_spin_splitting_coefficient_α_eV_Å": "under 0.05", "conduction_spin_splitting_meV": 0, "conduction_spin_splitting_coefficient_α_eV_Å": "under 0.05"}, "structure": {"cell": {"a": 6.813, "b": 8.518, "c": 4.669, "beta": 100.95}, "sites": [["Ag", "2a", 0, 0, 0], ["Sc", "2a", 0, 0.6177, 0], ["P", "4c", 0.2007, 0.2852, 0.417], ["O", "2b", 0, 0.212, 0.5], ["O", "4c", 0.1481, 0.7913, 0.2994], ["O", "4c", 0.1498, 0.443, 0.2728], ["O", "4c", 0.2385, 0.6635, 0.7899]], "relaxed_in": "r²SCAN", "starting_structure": "a calculated one from the Open Quantum Materials Database"}, "ground_state": {"method": "r²SCAN", "program": "dft", "energy_above_hull_meV_per_atom": 15, "magnetic_order": "none"}, "notes_on_the_results": {"notes": ["Without the coupling, neither edge is a threefold level that lies clear of the other bands, so no split-off energy is given.", "Spins at the valence edge: the band's two branches lie within 1 meV of each other. Near the zone-boundary point k = (0, 1, 0) they have no splitting that is linear in k, or one with a coefficient under 0.05 eV Å. The fit gives about 0.042, which is too small to be resolved here.", "Spins at the conduction edge: the band's two branches lie within 1 meV of each other. Near Γ they have no splitting that is linear in k, or one with a coefficient under 0.05 eV Å. The fit gives about 0.005, which is too small to be resolved here.", "The remaining notes are on the crystal's structure and ground state.", "The crystal lies 15 meV per atom above another structure of this formula, one built by analogy with a form of AgInP₂O₇, in space group P2_1/c."]}, "run_times": {"this_property": ["r²SCAN+SOC single point with band energies (11 atoms, 75 k-points, with a search for the band edges over many further k-points): 20 s on 16 vCPUs (AMD EPYC)."]}}